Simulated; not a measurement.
{"formula": "Sc2CuAu", "space_group": "Fm-3m", "property": "surface energy and work function", "of": {"face": "(1 0 0)", "terminations": ["CuAu, with 2 Sc at 1.66 Å beneath it as cut", "2 Sc, with CuAu at 1.66 Å beneath it as cut"]}, "method": {"name": "r²SCAN on a slab", "program": "dft", "known_error": "In our r²SCAN tests, work functions were 0.2 eV too low on average and up to 0.7 (37 faces of 16 crystals), and five elements' mean surface energies within 21% of measurement; compounds' are untested."}, "notes": ["The surface stress is rough: in our test on one face of a metal, it went from 0.8 to 1.9 N/m with the mesh and the thickness.", "The cut breaks 18.2 Sc–Au (2.87 Å), 18.2 Sc–Cu (2.87 Å), 9.1 Cu–Au (3.32 Å) and 9.1 Sc–Sc (3.32 Å) bonds per nm², for the two new faces together.", "The slab's two sides differ, so its energy and stress are their means, and any pair of numbers is in the order of the terminations.", "The slab is bare and stoichiometric. A learned potential (PET-OMat) chose its cut and starting positions, from which r²SCAN relaxed it, with its middle held. A reconstruction may have been missed, and no other thickness was tried.", "The values leave out spin–orbit coupling."], "structure": {"cell": {"a": 6.633}, "sites": [["Sc", "8c", 0.25, 0.25, 0.25], ["Cu", "4a", 0, 0, 0], ["Au", "4b", 0.5, 0.5, 0.5]], "relaxed_in": "r²SCAN", "starting_structure": "a calculated one from the Open Quantum Materials Database", "slab": {"atoms": 20, "thickness_A": 16.6, "surface_cell": {"a": 4.69, "b": 4.69, "gamma": 90.0}}}, "values": {"mean_surface_energy_J_per_m2": 1.67, "work_function_eV": [4.41, 3.58], "mean_tensile_surface_stress_averaged_over_directions_N_per_m": 0.9, "outer_atoms_move_out_from_slab_middle_A": [{"Cu": -0.17, "Au": -0.15}, {"Sc": -0.09}]}, "ground_state": {"method": "r²SCAN", "program": "dft", "energy_above_hull_meV_per_atom": 7, "magnetic_order": "none"}, "run_times": {"this_property": ["The learned potential PET-OMat, first guess at the structure, which DFT may not use (4 atoms): 10 s on 4 vCPUs (AMD EPYC).", "The learned potential PET-OMat, screening and relaxations of candidate slabs, 3 runs (at most 112 atoms): from 21 s (1 face) to 2.4 min (8 faces) on 16 vCPUs, summing to 3.5 min.", "r²SCAN relaxation in a fixed cell, 4 runs (cell with vacuum): from 22 s (16 atoms, 64 k-points, 5 steps) to 57 s (32 atoms, 40 k-points, 4 steps) on 16 vCPUs, summing to 2.1 min.", "r²SCAN single point, 5 runs: from 17 s (16 atoms, 144 k-points, cell with vacuum) to 84 s (32 atoms, 84 k-points, cell with vacuum) on 16 vCPUs (Intel Xeon), summing to 4.0 min.", "r²SCAN single point, 3 runs (4 atoms): from 36 s (2,448 k-points) to 78 s (3,024 k-points) on 4 vCPUs (Intel Xeon), summing to 2.6 min.", "Together these used 2.8 vCPU-hours.", "These runs were for 4 cuts of its faces together."]}}